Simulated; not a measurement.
{"formula": "Sr6Co5O15", "space_group": "C2", "property": "surface energy and band edges", "of": {"face": "(1 1 0)", "terminations": ["O, with SrCo at 0.42 Å, O at 0.85 Å and 2 O at 1.44 Å beneath it as cut", "2 O, with Sr at 0.23 Å beneath it as cut"]}, "method": {"name": "r²SCAN+U (U = 2.3 eV on Co) on a slab", "program": "dft"}, "notes": ["The cut breaks 16.9 Sr–O (2.46 to 2.71 Å) and 6.3 Co–O (1.90 to 1.93 Å) bonds per nm², for the two new faces together.", "The slab's two sides differ, so its energy and stress are their means, and any pair of numbers is in the order of the terminations.", "With a U, the d or f electrons at a face may have several states, and no other was sought.", "The slab is bare and stoichiometric. A learned potential (PET-OMat) chose its cut.", "The remaining notes are on the crystal's structure and ground state.", "In our tests on oxides, the gap in r²SCAN with a U missed measured ones by 0.5 eV on average, and was about as often too wide as too narrow.", "r²SCAN+U can choose the wrong magnetic order, or give one to a crystal that really has none.", "With a U, an order of the d orbitals can distort a crystal far more than it really does."], "caution": "Some of these results are doubtful; see the notes after them.", "structure": {"cell": {"a": 9.965, "b": 9.523, "c": 6.892, "beta": 93.07}, "sites": [["Sr", "2a", 0, 0, 0], ["Sr", "2b", 0, 0.8281, 0.5], ["Sr", "4c", 0.1531, 0.2977, 0.8125], ["Sr", "4c", 0.1815, 0.4617, 0.3575], ["Co", "2a", 0, 0.6371, 0], ["Co", "4c", 0.0984, 0.1423, 0.4008], ["Co", "4c", 0.2036, 0.6414, 0.7998], ["O", "2b", 0, 0.2971, 0.5], ["O", "4c", 0.0408, 0.5372, 0.78], ["O", "4c", 0.077, 0.064, 0.6544], ["O", "4c", 0.0819, 0.7832, 0.8515], ["O", "4c", 0.1231, 0.2301, 0.1557], ["O", "4c", 0.1891, 0.6048, 0.059], ["O", "4c", 0.193, 0.99, 0.2865], ["O", "4c", 0.2218, 0.7085, 0.5404]], "relaxed_in": "r²SCAN+U (U = 2.3 eV on Co)", "starting_structure": "a calculated one from the Materials Project", "slab": {"atoms": 78, "thickness_A": 20.6, "surface_cell": {"a": 6.89, "b": 6.89, "gamma": 87.8}}}, "values": {"mean_surface_energy_J_per_m2": null, "ionisation_energy_eV": null, "electron_affinity_eV": null}, "ground_state": {"method": "r²SCAN+U", "program": "dft", "energy_above_hull_meV_per_atom": 0, "magnetic_order": "ferrimagnetic", "kind_of_order_is_decided_in_this_method": false}, "notes_on_the_results": {"notes": ["As cut, the slab has an electric field inside, from a polar cut or from charge that passes between its sides, and it wasn't relaxed. Another termination of this face needn't have one. Such a field tilts a slab's levels, and makes its energy depend on its thickness. So its figures are unreliable, and none is given as a value.", "The remaining notes are on the crystal's structure and ground state.", "The crystal's relaxation began in space group R32 with 26 atoms in the primitive cell, and didn't keep that symmetry.", "The magnetic order is undecided, since the lowest states are too close to rank with confidence."], "on_the_method": {"known_error": "None applies, since it gives no value."}}, "run_times": {"this_property": ["The learned potential PET-OMat, first guess at the structure, which DFT may not use (26 atoms): 10 s on 4 vCPUs (Intel Xeon).", "The learned potential PET-OMat, screening and relaxations of candidate slabs, 4 runs: from 75 s (at most 96 atoms, 1 face) to 5.8 min (at most 200 atoms, 5 faces) on 16 vCPUs, summing to 13 min.", "r²SCAN+U relaxation in a fixed cell, 7 runs (spin-polarised): from 52 s (26 atoms, 36 k-points, 6 steps) to 8.0 min (78 atoms, 6 k-points, cell with vacuum, 10 steps) on 16 vCPUs (AMD EPYC), summing to 30 min.", "r²SCAN+U single point, 13 runs (spin-polarised): from 16 s (26 atoms, 36 k-points) to 5.5 min (78 atoms, 9 k-points, cell with vacuum) on 16 vCPUs (AMD EPYC), summing to 28 min.", "r²SCAN+U single point with band energies (78 atoms, 25 k-points, bands at 20 k-points, spin-polarised, cell with vacuum): 7.1 min on 16 vCPUs (AMD EPYC).", "r²SCAN+U single point with band energies (26 atoms, 3×3×3 k-mesh, bands at 1 k-point, spin-polarised): 42 s on 4 vCPUs (AMD EPYC).", "HSE06 single point with band energies (26 atoms, 3×3×3 k-mesh, bands at 3 k-points, spin-polarised): 20 min on 16 vCPUs (AMD EPYC).", "HSE06 single point, with its SCF unconverged, 2 runs (52 atoms, 9 k-points, spin-polarised, cell with vacuum): 8.2 to 21 min each on 16 vCPUs (AMD EPYC).", "r²SCAN+U single point, with its SCF unconverged (78 atoms, 9 k-points, spin-polarised, cell with vacuum): 30 min on 16 vCPUs (AMD EPYC).", "r²SCAN+U single point, unfinished (78 atoms, 9 k-points, spin-polarised, cell with vacuum): 7.5 h on 32 vCPUs (AMD EPYC).", "Together these used 282 vCPU-hours.", "These runs were for 5 cuts of its faces together."]}}